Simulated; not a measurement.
{"formula": "TiNb3Mn8", "space_group": "Cm", "property": "magnetic moments under pressure", "method": {"name": "r²SCAN, from cells of slightly less and more volume with the shape and atoms relaxed, at 0 K", "program": "dft", "known_error": "In our tests of r²SCAN on three strongly magnetic metals, the net moment's fall with pressure was within 12% of the measured one in two of them, but three times too small in YFe₂, and in 29 crystals whose d ln m/d ln V was 1 or more, another meta-GGA found no magnetic order in half, and typically differed by a factor of two in the rest."}, "notes": ["r²SCAN can give V, Cr or Mn moments that are too large, or that the real metal lacks, and may then make it far too soft. In one test, on ten metals in which a third or more of the atoms were of those elements and had at least 1 μB, three bulk moduli were 24 to 43% below the measured ones, and the rest within 18%.", "The remaining notes are on the crystal's structure and ground state.", "r²SCAN can give a metal moments that are too large, or that the real one lacks, and can choose the wrong order.", "r²SCAN's large moments on Mn made several metals' volumes over 5% too large in our tests."], "caution": "The crystal's structure or ground state is in some doubt; see the notes after the results.", "structure": {"cell": {"a": 8.546, "b": 5.044, "c": 8.096, "beta": 90.04}, "sites": [["Ti", "2a", 0, 0, 0], ["Nb", "2a", 0.0016, 0, 0.6267], ["Nb", "2a", 0.3316, 0, 0.1266], ["Nb", "2a", 0.333, 0, 0.4939], ["Mn", "2a", 0.511, 0, 0.8117], ["Mn", "2a", 0.6611, 0, 0.0657], ["Mn", "2a", 0.6663, 0, 0.5602], ["Mn", "2a", 0.856, 0, 0.3109], ["Mn", "4b", 0.0938, 0.2469, 0.313], ["Mn", "4b", 0.2696, 0.246, 0.814]], "relaxed_in": "r²SCAN", "starting_structure": "a guess, made by putting other elements into another crystal's structure, and relaxing or resizing it with learned potentials"}, "values": {"log_moment_slope_with_log_volume": 1.89, "hydrostatic_bulk_modulus_GPa": 94.2}, "ground_state": {"method": "r²SCAN", "program": "dft", "energy_above_hull_meV_per_atom": 33, "magnetic_order": "ferrimagnetic", "kind_of_order_is_decided_in_this_method": false}, "notes_on_the_results": {"notes": ["With 2% less and more volume (steps of 0.02 in ln V), and the shape and atoms relaxed, in the same magnetic order, the pressure changes by +1.90 and −1.87 GPa, which is a bulk modulus of 94.2 GPa. Each 1% of volume changes a by 0.32%, b by 0.34% and c by 0.33%, and the angles too.", "The integral of the spin density's size, which is 2.24 μB per atom, changes by −3.98% when squeezed and by +3.60% when stretched, so d ln m/d ln V is 1.89. The net moment changes by −0.119 and +0.057 μB per formula unit.", "The remaining notes are on the crystal's structure and ground state.", "The crystal's relaxation began in space group P3m1 with 12 atoms in the primitive cell, and didn't keep that symmetry.", "The magnetic order is undecided, since the runs disagree on how the lowest states rank.", "Against the structure on which the magnetic orders were first compared, the lowest one's relaxation strains the crystal by up to 3.1% and shifts atoms by up to 0.11 Å."]}, "run_times": {"this_property": ["r²SCAN relaxation in a fixed cell, 7 runs (12 atoms, 480 k-points, spin-polarised): from 1.7 min (4 steps) to 3.3 min (6 steps) on 16 vCPUs (AMD EPYC), summing to 19 min."]}}